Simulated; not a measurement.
{"formula": "Sc6MgHf2", "space_group": "P-6m2", "property": "magnetic ground state among collinear orders", "method": {"name": "r²SCAN", "program": "dft", "known_error": "On metals with no moment on V to Ni or in an f shell in our tests, it told rightly whether a magnet has a net moment or is an antiferromagnet in 4 of 7, gave moments to 7 of 18 that have no magnetic order, and made weak magnets' moments several times too large. Its competing phases and elements may have used any of our builds. Put on one zero, their energies agreed within 0.13 meV per atom in nine of ten, but about one magnetic run in fifty ended in another state."}, "notes": ["The moments are spins alone, and a site's is that within a sphere whose radius is about 0.4 of its atom's shortest bond.", "A label such as Sc1 counts that element's sites, in the structure's order.", "The values with spin–orbit coupling rest on a further run, with no atom moved and the spins started along c. All the others leave it out.", "r²SCAN can give a metal moments that are too large, or that the real one lacks, and can choose the wrong order."], "caution": "Some of these results are doubtful; see the notes after them.", "values": {"magnetic_order": "antiferromagnetic", "kind_of_order_is_decided_in_this_method": true, "net_moment_μB_per_formula_unit": 0.0, "site_moments_μB": {"Sc1": [0.23, -0.23], "Sc2": [0.26, -0.26], "Sc3": [0.6, -0.6]}, "with_spin_orbit": {"sizes_of_spin_moments_μB": {"Sc": {"from": 0.23, "to": 0.61}}}, "without_it_on_the_same_k_points": {"sizes_of_spin_moments_μB": {"Sc": {"from": 0.23, "to": 0.61}}}, "list_of_orders": [{"order": "spins opposed in none of the Sc2–Sc2 pairs at 3.07 Å, none of the Sc3–Sc3 pairs at 3.25 Å, all at 5.46 Å and none at 5.63 Å", "energy_meV_per_magnetic_atom": -10.0}, {"order": "the ground state's order (spins opposed in all of the Sc2–Sc2 pairs at 3.07 Å, none of the Sc3–Sc3 pairs at 3.25 Å, all at 5.46 Å and none at 5.63 Å)", "energy_meV_per_magnetic_atom": -9.2}, {"order": "parallel spins", "energy_meV_per_magnetic_atom": 0}]}, "structure": {"cell": {"a": 3.251, "c": 23.832}, "sites": [["Sc", "2g", 0, 0, 0.2253], ["Sc", "2g", 0, 0, 0.4356], ["Sc", "2h", "1/3", "2/3", 0.1145], ["Mg", "1a", 0, 0, 0], ["Hf", "2h", "1/3", "2/3", 0.3317]], "relaxed_in": "r²SCAN", "starting_structure": "a calculated one from the Alexandria database"}, "ground_state": {"method": "r²SCAN", "program": "dft", "energy_above_hull_meV_per_atom": 58}, "notes_on_the_results": {"notes": ["By their coarse meshes of k-points, the list's energies can be several meV off.", "Spins are parallel out to 3.25 Å, and opposed in all of the Sc3–Sc3 pairs at 5.46 Å and in none at 5.63 Å. That leaves out the Sc atoms with smaller moments. The spins form alternating (001) layers, 5.5 to 18.4 Å apart.", "This is the lowest state found from 44 collinear starts. The list's distances and energies, per magnetic atom, are from rougher runs with fewer k-points, on the structure relaxed from parallel spins. With the full k-points, and relaxed only where that promised a gain, this state lies 11.0 meV per magnetic atom below parallel spins. Relaxing this order promised next to no gain, so its structure is the one to which the parallel start relaxed. The order that is lowest in the list has no final run to set against this one, so the pattern of the opposed spins is in doubt. The list leaves out further states, from +1.4 up. The atoms that count as magnetic here are 1/3 of the Sc."]}}